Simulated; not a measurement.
{"formula": "Sr2ZnGe2OS6", "space_group": "P-42_1m", "property": "electronic permittivity and Born charges", "method": {"name": "HSE06 perturbation theory, with the ions held, on the structure from r²SCAN", "program": "dft", "known_error": "In our tests of HSE06 on 19 crystals without moments, the electronic permittivity was typically 2% from the measured one, and at worst 35% too low."}, "notes": ["Those differ slightly, which adds to the error of any difference between the runs, and can by itself fail a check.", "The indices and the reflectance, at normal incidence, hold well below the gap and above the vibrations, and the polarisability is by Clausius and Mossotti's relation. A single permittivity is a mean over directions, and the single index and the reflectance follow from the mean electronic permittivity. The principal indices are listed lowest first, and the birefringence is their spread.", "Tensors have x along a and y in the plane of a and b, and a Born tensor is that of the atom at its site's listed position, with a row for each direction of the field. An element's sites are numbered in the structure's order.", "The structure's stability wasn't tested in HSE06.", "The remaining notes are on the crystal's structure and ground state.", "The gap in r²SCAN is typically 20 to 30% too narrow, by our tests."], "caution": "Some of these results are doubtful; see the notes after them.", "structure": {"cell": {"a": 9.443, "c": 6.205}, "sites": [["Sr", "4e", 0.1584, 0.6584, 0.4998], ["Zn", "2a", 0, 0, 0], ["Ge", "4e", 0.3735, 0.8735, 0.0768], ["O", "2c", 0, 0.5, 0.8047], ["S", "4e", 0.3658, 0.8658, 0.7306], ["S", "8f", 0.0625, 0.1759, 0.7568]], "relaxed_in": "r²SCAN", "starting_structure": "a measured one from the Crystallography Open Database"}, "values": {"electronic_permittivity": 4.33, "refractive_index": 2.08, "principal_refractive_indices": [2.059, 2.059, 2.125], "birefringence": 0.066, "reflectance_below_the_gap": 0.123, "electronic_polarisability_Å3_per_formula_unit": 34.8, "electronic_permittivity_tensor": [[4.24, 0, 0], [0, 4.24, 0], [0, 0, 4.52]], "born_charges_e": [{"site": "Sr", "mean": 2.52, "tensor": [[2.45, 0.11, -0.08], [0.11, 2.45, -0.08], [0.08, 0.08, 2.68]]}, {"site": "Zn", "mean": 2.06, "tensor": [[2.26, 0.07, 0], [-0.07, 2.26, 0], [0, 0, 1.66]]}, {"site": "Ge", "mean": 2.94, "tensor": [[2.9, -0.06, -0.04], [-0.06, 2.9, -0.04], [-0.19, -0.19, 3.0]]}, {"site": "O", "mean": -2.5, "tensor": [[-2.77, 1.35, 0], [1.35, -2.77, 0], [0, 0, -1.95]]}, {"site": "S1", "mean": -1.69, "tensor": [[-1.37, -0.1, 0.09], [-0.1, -1.37, 0.09], [0.1, 0.1, -2.32]]}, {"site": "S2", "mean": -1.78, "tensor": [[-1.53, -0.41, 0.02], [-0.35, -2.19, -0.04], [0.04, 0.05, -1.61]]}]}, "ground_state": {"method": "r²SCAN", "program": "dft", "energy_above_hull_meV_per_atom": 0, "magnetic_order": "none"}, "notes_on_the_results": {"notes": ["The field's k-mesh was a little too coarse. So HSE06's response is corrected by two thirds of the change that r²SCAN shows from that mesh to a converged one, since HSE06's electronic permittivity changed by about that share in our tests. Uncorrected, the mean electronic permittivity is 4.27."]}, "run_times": {"this_property": ["HSE06 single point (24 atoms, 8 k-points): 25 s on 16 vCPUs (AMD EPYC).", "HSE06 DFPT permittivity and Born charges with their ground state (24 atoms, 8 k-points): 8.5 min on 32 vCPUs (AMD EPYC).", "r²SCAN DFPT permittivity and Born charges with their ground state (24 atoms, 8 k-points): 48 s on 16 vCPUs (AMD EPYC).", "r²SCAN DFPT permittivity and Born charges with their ground state (24 atoms, 24 k-points, further k-points of its own for the field's response): 32 s on 16 vCPUs (AMD EPYC).", "Together these used 5.0 vCPU-hours."]}}